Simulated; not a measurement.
{"formula": "V3Ni2Rh3", "space_group": "Pmmm", "property": "electric field gradients and quadrupole couplings", "method": {"name": "r²SCAN", "program": "our DFT code", "known_error": "In our tests on 74 crystals, none a known magnet or with a U, 83 quadrupole couplings lay typically 10% from the measured ones, but small ones can be far off, and in four salts with nearly degenerate d orbitals Fe's Mössbauer splittings were mostly 1.6 to 3 times too large."}, "notes": ["The gradients are for atoms at rest. Vzz is the tensor's principal value of largest size. A coupling is the size of eQVzz/h, for the isotope's tabulated quadrupole moment Q (Stone, IAEA, INDC(NDS)-0833, 2021). A site's number counts its element's sites in the structure's order.", "The gradient at Ni is less sure than the known error says. In our repeats of gradients over 0.3 × 10²¹ V/m² that passed our other checks, our DFT code's and VASP's sizes differed by over a quarter at 17 of 48 sites of Ni and 12 of 44 of Ir, against 4% of all others.", "The gradients are those of the magnetic state, whose order, uneven filling of the orbitals or slight distortion can give a site a gradient or an asymmetry that the structure's symmetry forbids. Where it makes a site's atoms differ, the largest is given. An NQR line leaves out the hyperfine field of that order, which would split it."], "caution": "Some of these results are doubtful; see the notes after them.", "structure": {"cell": {"a": 3.733, "b": 3.754, "c": 7.182}, "sites": [["V", "1a", 0, 0, 0], ["V", "2s", 0.5, 0, 0.2521], ["Ni", "2r", 0, 0.5, 0.2511], ["Rh", "1c", 0, 0, 0.5], ["Rh", "1f", 0.5, 0.5, 0], ["Rh", "1h", 0.5, 0.5, 0.5]], "relaxed_in": "r²SCAN", "starting_structure": "a calculated one from the Alexandria database"}, "values": {"sites": {"V1": {"Vzz_1e21_V_per_m2": -1.26, "asymmetry": 0.23, "Vzz_axis": "along a", "isotope": "51V", "quadrupole_coupling_size_MHz": 1.59, "highest_NQR_line_MHz": 0.338}, "V2": {"Vzz_1e21_V_per_m2": -1.28, "asymmetry": 0.49, "Vzz_axis": "along c", "isotope": "51V", "quadrupole_coupling_size_MHz": 1.61, "highest_NQR_line_MHz": 0.337}, "Ni": {"Vzz_1e21_V_per_m2": 0.65, "asymmetry": 0.76, "isotope": "61Ni", "quadrupole_coupling_size_MHz": 2.54, "highest_NQR_line_MHz": 1.39}, "Rh1": {"Vzz_1e21_V_per_m2": 4.89, "asymmetry": 0.15}, "Rh2": {"Vzz_1e21_V_per_m2": 0.78, "asymmetry": 0.17}, "Rh3": {"Vzz_1e21_V_per_m2": 5.68, "asymmetry": 0.23}}}, "ground_state": {"method": "r²SCAN", "program": "our DFT code", "energy_above_hull_meV_per_atom": 49, "magnetic_order": "antiferromagnetic"}, "notes_on_the_results": {"notes": ["By Löwdin's projections, V1's d orbitals hold 3.94 electrons, and dxy + dx²−y² − (dxz + dyz)/2 − dz² is −0.13, with z along the axis of Vzz; V2's d orbitals hold 3.88 electrons, and dxy + dx²−y² − (dxz + dyz)/2 − dz² is −0.09, with z along the axis of Vzz. These counts move charge from anions to cations, so they compare only between sites with like neighbours, and to about 0.03 electron. A positive imbalance makes Vzz more positive, but uneven p orbitals, which aren't counted, often outweigh it.", "At Ni, Rh1, Rh2 and Rh3, a coarser mesh of k-points may change the gradient by up to a quarter, or by 0.04 × 10²¹ V/m² where it is small.", "The remaining notes are on the crystal's structure and ground state.", "DFT often gives a metal weak moments that the real one lacks, so this one's may not be real."]}, "run_times": {"this_property": ["Our DFT code, r²SCAN single point with electric field gradients, 2 runs (16 atoms, spin-polarised): 2.0 min (450 k-points) and 2.5 min (864 k-points) on 16 vCPUs (AMD EPYC).", "Our DFT code, r²SCAN single point (16 atoms, 450 k-points, spin-polarised): 1.9 min on 16 vCPUs (AMD EPYC).", "Together these used 1.7 vCPU-hours."]}}